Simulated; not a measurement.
{"formula": "CH3CoNa3O7P2", "space_group": "P2_1/m", "property": "electronic permittivity and Born charges", "method": {"name": "HSE06 perturbation theory, with the ions held, on the structure from r²SCAN+rVV10, in its magnetic order", "program": "dft", "known_error": "In our tests of HSE06 on 15 magnetic insulators, beside four in which it gave no value or didn't finish, the electronic permittivity was typically 6% from the measured one, and no crystal's mean error was much over 10%, except in two compounds of Eu, whose values were 20 and 51% too high, but no tested crystal was molecular or hydrogen-bonded."}, "notes": ["The indices and the reflectance, at normal incidence, hold well below the gap and above the vibrations, and the polarisability is by Clausius and Mossotti's relation. A single permittivity is a mean over directions, and the single index and the reflectance follow from the mean electronic permittivity. The principal indices are listed lowest first, and the birefringence is their spread.", "Tensors have x along a and y in the plane of a and b, and a Born tensor is that of the atom at its site's listed position, with a row for each direction of the field. An element's sites are numbered in the structure's order.", "The structure's stability wasn't tested in HSE06.", "The remaining notes are on the crystal's structure and ground state.", "Without a U, the gap in r²SCAN+rVV10 of a compound with moments on an open d shell can be several times too narrow.", "r²SCAN+rVV10 can choose the wrong magnetic order, or give one to a crystal that really has none."], "values": {"electronic_permittivity": 2.46, "refractive_index": 1.57, "principal_refractive_indices": [1.558, 1.565, 1.581], "birefringence": 0.023, "reflectance_below_the_gap": 0.049, "electronic_polarisability_Å3_per_formula_unit": 15.0, "electronic_permittivity_tensor": [[2.45, 0, -0.01], [0, 2.5, 0], [-0.01, 0, 2.43]], "born_charges_e": [{"site": "Na1", "mean": 1.11, "tensor": [[1.08, 0, 0.05], [0, 1.14, 0], [-0.06, 0, 1.1]]}, {"site": "Na2", "mean": 1.09, "tensor": [[1.02, 0.09, -0.02], [-0.03, 0.99, -0.04], [0.02, -0.02, 1.25]]}, {"site": "Co", "mean": 2.11, "tensor": [[2.21, -0.13, 0.08], [-0.22, 2.44, -0.23], [0.09, -0.12, 1.67]]}, {"site": "H1", "mean": 0.34, "tensor": [[0.36, 0, 0.09], [0, 0.46, 0], [0.08, 0, 0.2]]}, {"site": "H2", "mean": 0.04, "tensor": [[0.03, -0.04, -0.01], [-0.09, 0.04, -0.01], [0, 0, 0.04]]}, {"site": "C", "mean": -0.73, "tensor": [[-0.65, 0, 0.09], [0, -0.47, 0], [0.05, 0, -1.08]]}, {"site": "P1", "mean": 2.94, "tensor": [[2.82, 0, 0.13], [0, 3.1, 0], [0.1, 0, 2.91]]}, {"site": "P2", "mean": 2.87, "tensor": [[2.94, 0, -0.16], [0, 3.09, 0], [-0.12, 0, 2.58]]}, {"site": "O1", "mean": -1.31, "tensor": [[-1.22, 0, -0.13], [0, -1.98, 0], [-0.13, 0, -0.72]]}, {"site": "O2", "mean": -1.62, "tensor": [[-1.48, 0, -0.52], [0, -1.18, 0], [-0.55, 0, -2.18]]}, {"site": "O3", "mean": -1.59, "tensor": [[-1.76, 0, 0.61], [0, -1.17, 0], [0.65, 0, -1.85]]}, {"site": "O4", "mean": -1.58, "tensor": [[-1.62, -0.55, 0.1], [-0.63, -1.85, -0.02], [0.03, -0.08, -1.27]]}, {"site": "O5", "mean": -1.6, "tensor": [[-1.57, -0.56, -0.2], [-0.6, -1.9, -0.11], [-0.1, -0.02, -1.34]]}]}, "structure": {"cell": {"a": 7.588, "b": 7.291, "c": 7.862, "beta": 117.97}, "sites": [["Na", "2e", 0.382, 0.25, 0.2731], ["Na", "4f", 0.2005, 0.002, 0.4731], ["Co", "2a", 0, 0, 0], ["H", "2e", 0.121, 0.25, 0.8796], ["H", "4f", 0.4738, 0.13, 0.9545], ["C", "2e", 0.5645, 0.25, 0.9637], ["P", "2e", 0.6032, 0.25, 0.7536], ["P", "2e", 0.7851, 0.25, 0.1979], ["O", "2e", 0.1035, 0.25, -0.0066], ["O", "2e", 0.3977, 0.25, 0.5763], ["O", "2e", 0.7068, 0.25, 0.3456], ["O", "4f", 0.095, 0.5748, 0.7827], ["O", "4f", 0.2826, 0.5733, 0.2381]], "relaxed_in": "r²SCAN+rVV10", "starting_structure": "a measured one from the Crystallography Open Database"}, "ground_state": {"method": "r²SCAN+rVV10", "program": "dft", "energy_above_hull_meV_per_atom": 74, "magnetic_order": "antiferromagnetic"}, "run_times": {"this_property": ["HSE06 single point (34 atoms, 16 k-points, spin-polarised): 1.7 min on 16 vCPUs (AMD EPYC).", "HSE06 DFPT permittivity and Born charges with their ground state (34 atoms, 16 k-points, further k-points of its own for the field's response, spin-polarised): 19 min on 32 vCPUs (Intel Xeon).", "Together these used 10 vCPU-hours."]}}